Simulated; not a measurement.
{"formula": "NaTbIn2Cl6", "space_group": "P2_1/c", "property": "relaxed structure and formation energy", "method": {"name": "r²SCAN+rVV10", "program": "our DFT code"}, "notes": ["A learned potential took the relaxation's first steps, and DFT finished it. No distortion of lower symmetry was looked for, except any that an order of spins or orbitals brings, so the crystal may be unstable against one.", "The hull is built from a list of measured and predicted phases of these elements, in the same method. Most of those were relaxed by a learned potential and then loosely by DFT, which in a few left the potential's cell as it was.", "A label such as Cl1 counts that element's sites, in the structure's order.", "The formation energy is relative to bcc Na, hcp Tb (taken without spin, though weak 5d moments would lower that metal by about 20 meV per atom in r²SCAN with 4f frozen), fcc In and Cl₂ molecules.", "Our list of phases has no other structure of this formula, so none was compared.", "Tb is calculated as trivalent, with its 4f electrons held in the core, so their moment and levels are left out. Its PAW file is pslibrary's, regenerated with an added f projector that was set by agreement with VASP.", "Holding 4f in the core leaves false steps in formation energy from one lanthanide to the next. The energy above the hull mostly cancels these steps. A frozen 4f shell overstates the lanthanides' contraction. In our r²SCAN tests against measured cells, insulators' volumes were typically 2% too large with Pr or Nd and 1 to 2% too small with Dy to Tm, against 0.5% too large with Y, La or Lu.", "The gap in r²SCAN+rVV10 is usually too narrow, but the 4f levels that are left out, above all Pr's and Tb's, can really lie inside a wide gap, and make the real one narrower still."], "values": {"formation_energy_eV_per_atom": -1.914, "energy_above_hull_meV_per_atom": 21, "band_gap_eV": 3.7, "gap_is_direct": false, "least_direct_gap_eV": 3.77, "density_g_per_cm3": 3.71, "volume_Å3_per_atom": 27.93, "magnetic_order_without_4f_moments": "none", "dimensions_of_bonding": 3, "is_polar": false, "nearest_neighbours_Å": {"Tb–Cl": 2.64, "Na–Cl": 2.73, "In–Cl": 3.1}, "neighbours": {"Na": "6 Cl (2 at 2.73, 2 at 2.75 and 2 at 2.76 Å) [NaCl₆ octahedron]", "Tb": "6 Cl at 2.64 Å [TbCl₆ octahedron]", "In": "8 Cl at 3.10 to 3.57 Å [1 more Cl at 4.14 Å]", "Cl1": "1 Tb at 2.64 Å, 1 Na at 2.76 Å and 3 In (1 at 3.15, 1 at 3.42 and 1 at 3.54 Å)", "Cl2": "1 Tb at 2.64 Å, 1 Na at 2.75 Å and 3 In (1 at 3.21, 1 at 3.48 and 1 at 3.57 Å)", "Cl3": "1 Tb at 2.64 Å, 1 Na at 2.73 Å and 2 In at 3.10 and 3.21 Å"}, "lowest_mixture_of_other_formulas": [{"formula": "TbIn2Cl5", "space_group": "Pnma", "share_of_atoms": 0.8, "formation_energy_eV_per_atom": -1.882, "structure_is_by_analogy": true}, {"formula": "NaCl", "space_group": "Fm-3m", "share_of_atoms": 0.2, "formation_energy_eV_per_atom": -2.147, "structure_is_from": "the Materials Project"}], "energy_above_that_mixture_meV_per_atom": 21}, "structure": {"cell": {"a": 7.116, "b": 7.542, "c": 12.509, "beta": 123.69}, "sites": [["Na", "2a", 0, 0, 0], ["Tb", "2d", 0.5, 0, 0.5], ["In", "4e", 0.2281, 0.0697, 0.7462], ["Cl", "4e", 0.1515, 0.1856, 0.4605], ["Cl", "4e", 0.2738, 0.7022, 0.4572], ["Cl", "4e", 0.3463, 0.0182, 0.2534]], "relaxed_in": "r²SCAN+rVV10", "before_relaxation": {"source": "a calculated one from the Alexandria database", "space_group": "P2_1/c", "cell": {"a": 7.325, "b": 7.728, "c": 12.778, "beta": 124.24}, "sites": [["Na", "2a", 0, 0, 0], ["Tb", "2d", 0.5, 0, 0.5], ["In", "4e", 0.2259, 0.0696, 0.7438], ["Cl", "4e", 0.1594, 0.1887, 0.4569], ["Cl", "4e", 0.2615, 0.7134, 0.449], ["Cl", "4e", 0.3547, 0.0282, 0.2569]]}}, "notes_on_the_results": {"notes": ["Through its 6 Cl, Na shares faces with 2 In, edges with 4 In, and corners with 6 Tb and 2 In. Through its 6 Cl, Tb shares faces with 2 In, edges with 4 In, and corners with 6 Na and 2 In. Through its 8 Cl, In shares faces with 1 Na and 1 Tb, edges with 2 Na, 2 Tb and 4 In, and corners with 1 Na, 1 Tb and 6 In.", "No moments survive from a start with parallel spins.", "The band gap is indirect, from Γ to the zone-boundary point k = (0.5, 0, 0). The least direct gap lies at the zone-boundary point k = (0.5, 0, 0). Here k is in the reciprocal axes of the conventional cell."], "on_the_method": {"known_error": "On compounds with a large volume per atom in our tests, it missed measured formation enthalpies by 0.06 eV per atom and volumes by 1.7% on average. Its competing phases and elements may have used any of our builds. Put on one zero, their energies agreed within 0.13 meV per atom in nine of ten, but about one magnetic run in fifty ended in another state."}}, "run_times": {"relaxation_and_ground_state": ["The learned potential PET-OMat, first guess at the structure, which DFT may not use (20 atoms): 10 s on 4 vCPUs (AMD EPYC).", "Our DFT code, r²SCAN+rVV10 single point (20 atoms, 24 k-points, spin-polarised): 13 s on 16 vCPUs (Intel Xeon).", "Our DFT code, r²SCAN+rVV10 relaxation, 2 runs (20 atoms): 17 s (24 k-points, 7 steps) and 26 s (72 k-points, 2 steps) on 16 vCPUs (Intel Xeon).", "Our DFT code, r²SCAN+rVV10 single point with band energies, 3 runs (20 atoms, 24 k-points): from 10 s (bands at 9 k-points) to 32 s (bands at 26 k-points) on 16 vCPUs (Intel Xeon), summing to 57 s.", "Together these used 31 vCPU-minutes."]}}